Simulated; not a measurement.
{"formula": "La6PdCu", "space_group": "I4/mmm", "property": "Bader charges", "method": {"name": "r²SCAN, with Bader's analysis of the density", "program": "our DFT code", "known_error": "In our tests on over 100 crystals, our DFT code's and VASP's mean charges of an element differed by 0.01 e in the median, and by about 0.3 e at most, in perchlorates, where our DFT code's match a calculation with all the electrons."}, "notes": ["Sites are numbered by element in the order of the structure's list, and are given only where an element's atoms differ by 0.05 e or more.", "A Bader charge is not an oxidation state: in a salt it's usually smaller, and in an alloy it also counts how the atoms share the space.", "Our own script averages the atoms' charges, and gives any maximum of the density on a bond between two like atoms of a non-metal or metalloid to those atoms.", "Electrons between the atoms, as in an electride, count as an atom's unless the density has a maximum there.", "The remaining notes are on the crystal's structure and ground state.", "r²SCAN can give a metal moments that are too large, or that the real one lacks, and can choose the wrong order."], "structure": {"cell": {"a": 5.293, "c": 17.837}, "sites": [["La", "4e", 0, 0, 0.2514], ["La", "8g", 0, 0.5, 0.0985], ["Pd", "2a", 0, 0, 0], ["Cu", "2b", 0, 0, 0.5]], "relaxed_in": "r²SCAN", "starting_structure": "a calculated one from the Alexandria database"}, "values": {"mean_charges_e": {"La": 0.49, "Pd": -1.67, "Cu": -1.25}, "charges_of_unlike_sites_e": {"La1": -0.04, "La2": 0.75}, "mean_basin_volumes_Å3": {"La": 32.2, "Pd": 30.6, "Cu": 26.0}}, "ground_state": {"method": "r²SCAN", "program": "our DFT code", "energy_above_hull_meV_per_atom": 41, "magnetic_order": "antiferromagnetic"}, "run_times": {"this_property": ["Our DFT code, r²SCAN single point with Bader charges (16 atoms, 196 k-points, spin-polarised): 97 s on 16 vCPUs (AMD EPYC)."]}}